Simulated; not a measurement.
{"formula": "CsKSnO3", "space_group": "C2/c", "property": "Bader charges", "method": {"name": "r²SCAN, with Bader's analysis of the density", "program": "our DFT code", "known_error": "In our tests on over 100 crystals, our DFT code's and VASP's mean charges of an element differed by 0.01 e in the median, and by about 0.3 e at most, in perchlorates, where our DFT code's match a calculation with all the electrons."}, "notes": ["A Bader charge is not an oxidation state: in a salt it's usually smaller, and in an alloy it also counts how the atoms share the space.", "Our own script averages the atoms' charges, and gives any maximum of the density on a bond between two like atoms of a non-metal or metalloid to those atoms.", "The values leave out spin–orbit coupling.", "The remaining notes are on the crystal's structure and ground state.", "The gap in r²SCAN is typically 20 to 30% too narrow, by our tests."], "structure": {"cell": {"a": 6.435, "b": 12.554, "c": 5.864, "beta": 97.98}, "sites": [["Cs", "4e", 0, 0.2407, 0.25], ["K", "4e", 0, 0.9129, 0.25], ["Sn", "4e", 0, 0.5503, 0.25], ["O", "4e", 0, 0.7049, 0.25], ["O", "8f", 0.2004, 0.4733, 0.4953]], "relaxed_in": "r²SCAN", "starting_structure": "a calculated one from the Alexandria database"}, "values": {"mean_charges_e": {"Cs": 0.84, "K": 0.84, "Sn": 2.37, "O": -1.35}, "mean_basin_volumes_Å3": {"Cs": 34.2, "K": 18.8, "Sn": 12.4, "O": 17.3}}, "ground_state": {"method": "r²SCAN", "program": "our DFT code", "energy_above_hull_meV_per_atom": 0, "magnetic_order": "none"}, "run_times": {"this_property": ["Our DFT code, r²SCAN single point with Bader charges (12 atoms, 192 k-points): 30 s on 4 vCPUs (Intel Xeon)."]}}